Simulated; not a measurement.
{"formula": "CrRhPt", "space_group": "C2/m", "property": "electric field gradients and quadrupole couplings", "method": {"name": "r²SCAN", "program": "dft", "known_error": "These runs use the DFT code's usual PAW data, as the ground state did."}, "notes": ["The gradients are for atoms at rest. Vzz is the tensor's principal value of largest size. A coupling is the size of eQVzz/h, for the isotope's tabulated quadrupole moment Q (Stone, IAEA, INDC(NDS)-0833, 2021).", "Spin–orbit coupling is left out, which can move the gradients at and beside Pt. In our tests it moved some heavy elements' by next to nothing, and Bi's in Bi₂Se₃ by over half.", "We haven't compared a gradient at Pt with measurement, so the known error doesn't cover it.", "The gradients are those of the magnetic state, whose order, uneven filling of the orbitals or slight distortion can give a site a gradient or an asymmetry that the structure's symmetry forbids. Where it makes a site's atoms differ, the largest is given. An NQR line leaves out the hyperfine field of that order, which would split it.", "The remaining notes are on the crystal's structure and ground state.", "r²SCAN puts the magnetic metals Cr, Fe and Co too low in energy beside many of their compounds, so one that has been made can seem unstable, most of all where that element is among its competing phases.", "r²SCAN can give a metal moments that are too large, or that the real one lacks, and can choose the wrong order.", "r²SCAN's large moments on Cr made several metals' volumes over 5% too large in our tests."], "caution": "Some of these results are doubtful; see the notes after them.", "values": {"sites": {"Cr": {"Vzz_1e21_V_per_m2": -0.91, "asymmetry": 0.34, "isotope": "53Cr", "quadrupole_coupling_size_MHz": 3.3, "highest_NQR_line_MHz": 1.68}, "Rh": {"Vzz_1e21_V_per_m2": 2.98, "asymmetry": 0.47}, "Pt": {"Vzz_1e21_V_per_m2": 8.2, "asymmetry": 0.2, "Vzz_axis": "at 46° to its shortest bond (to Cr)"}}}, "structure": {"cell": {"a": 11.694, "b": 2.713, "c": 5.431, "beta": 103.44}, "sites": [["Cr", "4i", 0.0005, 0, 0.2589], ["Rh", "4i", 0.3395, 0, 0.4204], ["Pt", "4i", 0.341, 0, 0.9191]], "relaxed_in": "r²SCAN", "starting_structure": "a calculated one from the Alexandria database"}, "ground_state": {"method": "r²SCAN", "program": "dft", "energy_above_hull_meV_per_atom": 33, "magnetic_order": "antiferromagnetic"}, "notes_on_the_results": {"notes": ["At Pt, a coarser mesh of k-points changes the gradient by 7%.", "By Löwdin's projections in the DFT code, Pt's d orbitals hold 8.92 electrons, and dxy + dx²−y² − (dxz + dyz)/2 − dz² is −0.04, with z along the axis of Vzz. These counts move charge from anions to cations, so they compare only between sites with like neighbours, and to about 0.03 electron. A positive imbalance makes Vzz more positive, but uneven p orbitals, which aren't counted, often outweigh it.", "The gradient at Pt is what is left of large parts that cancel.", "At Cr and Rh, a coarser mesh of k-points may change the gradient by up to a quarter, or by 0.04 × 10²¹ V/m² where it is small.", "The remaining notes are on the crystal's structure and ground state.", "Another structure of this formula, one from our own calculations in space group Cmcm, lies 14 meV per atom below the crystal."]}, "run_times": {"this_property": ["r²SCAN single point with electric field gradients (12 atoms, 1,152 k-points, spin-polarised): 4.9 min on 16 vCPUs (Intel Xeon).", "r²SCAN single point with electric field gradients on a coarser k-mesh as a check (12 atoms, 486 k-points, spin-polarised): 51 s on 16 vCPUs (Intel Xeon).", "r²SCAN single point (12 atoms, 486 k-points, spin-polarised): 57 s on 16 vCPUs (AMD EPYC).", "Together these used 1.8 vCPU-hours."]}}